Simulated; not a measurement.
{"material": "RuO₂ on AlGaN₂(000-1)", "family": "contacts to nitride semiconductors", "design": {"semiconductor": "AlGaN2", "face": "(000-1)", "contact": "RuO2"}, "name": "RuO₂ on AlGaN₂(000-1)", "semiconductor": "AlGaN2", "semiconductor_face": "(000-1)", "contact": "RuO2", "contact_structure": "rutile type", "contact_space_group": "P4_2/mnm", "spin": "none, so any magnetic order is left out", "terminating_element": null, "segregated_element": null, "method": "Periodic cells of alternating semiconductor and contact, each with two interfaces and its own orientation of the contact, which takes the strain. The learned potential PET-MAD chose each cell's endings and arrangement. Our DFT code then relaxed all but the semiconductor's middle in r²SCAN (PAW, 480 eV). A barrier joins r²SCAN's Fermi level to the bulk's HSE06 band edges through the electrostatic potential in that middle, with spin–orbit coupling in the valence edge. It is the named face's, and the interface energy is the mean of that face's and the opposite one's. The interface energy is against the bulk semiconductor and the strained contact, whose strain energy is the learned potential's, at the chemical potentials given, which are in the middle of any range that is left free, and against the pure element for any added atoms. That with no reservoir has each cell at the potentials that favour it least, of those that the two crystals allow with the difference between the two mixed elements held as given. A relaxation has settled once its forces are under 0.12 eV/Å and the next step promises under 0.03 eV, or once they are under 0.35 eV/Å and two steps have gained under 0.03 eV.", "check_against_measurements": {"summary": "This method failed its comparison with measurements on such contacts. Against published electron barriers of 13 contacts on GaN and AlN, it was 1.16 eV off (root mean square), though studies of n-type and p-type layers differ by more than that among themselves. Within one study, the difference between two contacts was 1.00 eV off, which is worse than the 0.42 eV of predicting none. AlGaN₂, BN, most compounds and interface energies are unchecked. That comparison came before the search was made to favour stoichiometric faces, and a rerun of most of its cases was still worse than predicting none. The calculated gaps of GaN and AlN are 3.15 and 5.61 eV, against a measured 3.43 (Liu et al., MRS Proceedings) and 6.02 (Physical Review B 82, 075208, 2010). So these values are this method's, and aren't known to be a real contact's.", "properties": {}}, "notes": ["across this face the ordered alloy is a stack of pure planes, and each face is tried with only three of its four endings, so which parent compound's layer the contact meets, and a surplus of up to a plane, needn't be a preference", "on this polar face the barrier is rough, as the potential's slope in the semiconductor's middle is followed in a straight line to the face", "every interface is clean and at 0 K; the search lets the outer 3 to 4 Å of each crystal mix, which for a reactive metal can take up most or all of the contact, as that may be only 11 Å thick", "the search is short and can miss the lowest arrangement, and the barriers have no image lowering or band bending", "the k-mesh is shifted to leave out the zone's centre, so states at a band's very edge aren't sampled; a negative barrier means that the Fermi level lies in the band, and its size is rough", "VASP supplied the band edges' small steps from the k-mesh to the true extrema, and the spin–orbit shift", "the two mixed elements' chemical potentials differ as the energies of formation of AlN and GaN do, or as nearly as the contact allows", "in choosing the cells, any more or less N than a stoichiometric face has was priced at whichever end of the semiconductor's range of chemical potentials favours it least", "AlGaN₂ is an ordered crystal, which stands for the alloy with equal parts", "the search could add or remove outer atoms, so the element that meets the contact needn't be the one that usually ends this face"], "caution": "Some of these results are doubtful; see the notes after them.", "electron_barrier_eV": 3.75, "hole_barrier_eV": 0.43, "hse06_band_gap_eV": 4.18, "interface_energy_J_per_m2": -2.11, "interface_energy_with_no_reservoir_J_per_m2": -0.19, "values_are": "means over the cells", "cells_without_a_result": 0, "barrier_standard_error_eV": 0.27, "barrier_standard_error_is": "from these cells' scatter", "chemical_potentials_against_the_elements_eV": {"Al": -2.6, "Ga": -0.65, "N": -0.65, "Ru": -1.77, "O": -0.89}, "cells": [{"contact_face": "(101)", "contact_strains_percent": [5.3, -0.1], "area_angstrom2": 51.4, "formula": "Al30Ga24N46O41Ru16", "electron_barrier_eV": 3.93, "hole_barrier_eV": 0.26, "interface_energy_J_per_m2": -2.24, "rough_electron_barrier_at_the_opposite_face_eV": -0.63, "k_mesh": [6, 4, 1], "largest_force_eV_per_angstrom": 0.117, "relaxation_settled": true, "thickest_mixed_layer_angstrom": 0.1, "contact_atoms": 57, "contact_atoms_over_3.6_angstrom_from_the_semiconductors": 26, "structure_from_the_learned_potential": {"lattice_angstrom": [[4.718, 2.724, 0.0], [-4.718, 8.172, 0.0], [-4.108, 2.644, 33.247]], "species": ["O", "O", "O", "O", "Ru", "Ru", "Ru", "Ru", "O", "O", "O", "O", "O", "O", "O", "O", "Al", "Al", "Al", "Al", "Al", "Al", "N", "N", "N", "N", "Ga", "Ga", "Ga", "Ga", "Ga", "Ga", "N", "N", "N", "N", "N", "N", "Al", "Al", "Al", "Al", "Al", "Al", "N", "N", "N", "N", "N", "N", "Ga", "Ga", "Ga", "Ga", "Ga", "Ga", "N", "N", "N", "N", "N", "N", "Al", "Al", "Al", "Al", "Al", "Al", "N", "N", "N", "N", "N", "N", "Ga", "Ga", "Ga", "Ga", "Ga", "Ga", "N", "N", "N", "N", "N", "N", "Al", "Al", "Al", "Al", "Al", "Al", "N", "N", "N", "N", "N", "N", "Ga", "Ga", "Ga", "Ga", "Ga", "Ga", "N", "N", "N", "N", "N", "N", "Al", "Al", "Al", "O", "O", "Al", "O", "O", "Al", "O", "O", "Al", "O", "O", "O", "O", "Ru", "O", "Ru", "Ru", "Ru", "O", "O", "O", "O", "O", "O", "Ru", "Ru", "Ru", "Ru", "O", "O", "O", "O", "O", "O", "O", "O", "Ru", "Ru", "Ru", "Ru", "O", "O", "O", "O"], "cartesian_positions_angstrom": [[-1.891, 9.158, -14.209], [-4.002, 7.386, -14.207], [-1.735, 3.295, -14.23], [0.41, 5.04, -14.231], [-1.458, 5.081, -13.546], [2.094, 4.373, -13.54], [0.998, 0.987, -13.472], [-0.206, 8.533, -13.476], [-1.084, 6.889, -12.652], [3.852, 3.789, -12.649], [1.394, 2.69, -12.588], [1.458, 8.03, -12.588], [-1.209, 4.319, -11.684], [1.562, 4.962, -11.678], [-3.398, 8.429, -11.365], [-0.686, 9.184, -11.371], [-1.762, 7.788, -11.265], [4.29, 2.748, -11.264], [1.504, 3.261, -10.916], [-2.711, 5.119, -10.915], [3.102, 5.516, -10.628], [0.037, 5.375, -10.626], [3.152, 3.588, -10.032], [-1.604, 6.383, -10.031], [0.044, 3.504, -9.833], [1.482, 6.459, -9.832], [3.134, 3.643, -8.114], [-1.567, 6.338, -8.114], [-0.004, 3.613, -7.962], [1.556, 6.36, -7.962], [0.03, 9.062, -7.551], [1.574, 0.94, -7.552], [4.691, 2.74, -7.314], [-1.57, 8.138, -7.313], [-0.034, 5.454, -7.309], [3.134, 5.412, -7.309], [-3.093, 5.464, -7.267], [1.614, 2.758, -7.268], [1.62, 8.147, -5.356], [-1.57, 8.127, -5.336], [3.144, 5.446, -5.415], [-0.0, 5.445, -5.415], [-0.037, 0.021, -5.337], [1.576, 2.775, -5.357], [0.003, 9.076, -4.878], [-3.145, 9.082, -4.879], [1.572, 6.346, -4.83], [-1.562, 6.348, -4.805], [3.145, 3.642, -4.805], [-0.007, 3.634, -4.83], [0.0, 9.08, -2.846], [-3.145, 9.08, -2.846], [1.573, 6.356, -2.846], [-1.573, 6.356, -2.846], [3.145, 3.632, -2.846], [0.0, 3.632, -2.846], [1.573, 8.172, -2.178], [-1.573, 8.172, -2.178], [3.145, 5.448, -2.178], [0.0, 5.448, -2.178], [0.0, 0.0, -2.178], [1.573, 2.724, -2.178], [1.573, 8.172, -0.286], [-1.573, 8.172, -0.286], [3.145, 5.448, -0.286], [0.0, 5.448, -0.286], [0.0, 0.0, -0.286], [1.573, 2.724, -0.286], [0.0, 9.08, 0.286], [-3.145, 9.08, 0.286], [1.573, 6.356, 0.286], [-1.573, 6.356, 0.286], [3.145, 3.632, 0.286], [0.0, 3.632, 0.286], [0.0, 9.08, 2.252], [-3.145, 9.08, 2.252], [1.573, 6.356, 2.252], [-1.573, 6.356, 2.252], [3.145, 3.632, 2.252], [0.0, 3.632, 2.252], [1.573, 8.172, 2.919], [-1.573, 8.172, 2.919], [3.145, 5.448, 2.919], [0.0, 5.448, 2.919], [0.0, 0.0, 2.919], [1.573, 2.724, 2.919], [1.572, 8.175, 4.823], [-1.568, 8.169, 4.818], [3.147, 5.455, 4.83], [0.006, 5.45, 4.83], [-0.0, -0.002, 4.812], [1.57, 2.719, 4.825], [-0.005, 9.088, 5.392], [-3.142, 9.062, 5.382], [1.574, 6.368, 5.387], [-1.577, 6.359, 5.379], [3.147, 3.625, 5.364], [0.006, 3.634, 5.388], [1.594, 0.873, 7.35], [0.002, 9.113, 7.364], [3.135, 3.627, 7.323], [-1.57, 6.346, 7.348], [0.0, 3.638, 7.377], [1.574, 6.383, 7.373], [-0.008, 5.488, 7.998], [-4.727, 8.214, 8.051], [-1.526, 8.151, 8.038], [1.591, 2.666, 7.964], [3.142, 5.411, 7.963], [1.546, 8.231, 8.034], [0.112, 0.162, 9.943], [-1.392, 8.219, 9.922], [1.579, 2.646, 9.861], [1.446, 4.422, 9.958], [-1.63, 4.452, 9.895], [-3.094, 5.485, 9.97], [-2.947, 8.993, 10.277], [0.088, 9.244, 10.352], [2.929, 5.429, 9.906], [3.184, 2.88, 10.728], [-1.916, 6.725, 10.768], [-0.085, 5.304, 9.96], [-0.11, 2.247, 10.464], [0.626, 6.834, 10.642], [2.669, 5.633, 11.819], [-0.203, 4.796, 11.931], [-0.3, 2.835, 12.508], [1.576, 2.356, 13.086], [0.992, 6.198, 12.582], [3.352, 2.085, 12.512], [-1.512, 6.423, 12.789], [-3.015, 5.212, 13.115], [-0.583, 0.962, 13.161], [-0.572, 9.31, 14.001], [1.712, 5.325, 14.151], [-2.608, 7.655, 13.863], [-0.475, 3.692, 14.214], [-0.091, 5.513, 14.819], [-2.432, 9.507, 14.676], [-3.552, 6.111, 14.78], [-1.225, 1.976, 14.783], [-1.908, 5.51, 15.597], [0.491, 1.34, 15.52], [0.234, 7.276, 15.556], [2.583, 3.13, 15.521], [-2.106, 8.639, 16.458], [0.238, 4.585, 16.604], [0.523, 9.546, 16.521], [2.899, 5.433, 16.535], [-1.595, 4.54, 17.299], [-3.952, 8.637, 17.272], [-0.418, 7.957, 17.288], [1.937, 3.861, 17.276], [1.277, 7.241, 18.069], [3.623, 3.166, 17.999], [-1.366, 6.351, 18.019], [1.005, 2.281, 18.054]]}, "structure_relaxed_in_r2scan": {"lattice_angstrom": [[4.718, 2.724, 0.0], [-4.718, 8.172, 0.0], [-4.196, 2.642, 33.207]], "species": ["O", "O", "O", "O", "Ru", "Ru", "Ru", "Ru", "O", "O", "O", "O", "O", "O", "O", "O", "Al", "Al", "Al", "Al", "Al", "Al", "N", "N", "N", "N", "Ga", "Ga", "Ga", "Ga", "Ga", "Ga", "N", "N", "N", "N", "N", "N", "Al", "Al", "Al", "Al", "Al", "Al", "N", "N", "N", "N", "N", "N", "Ga", "Ga", "Ga", "Ga", "Ga", "Ga", "N", "N", "N", "N", "N", "N", "Al", "Al", "Al", "Al", "Al", "Al", "N", "N", "N", "N", "N", "N", "Ga", "Ga", "Ga", "Ga", "Ga", "Ga", "N", "N", "N", "N", "N", "N", "Al", "Al", "Al", "Al", "Al", "Al", "N", "N", "N", "N", "N", "N", "Ga", "Ga", "Ga", "Ga", "Ga", "Ga", "N", "N", "N", "N", "N", "N", "Al", "Al", "Al", "O", "O", "Al", "O", "O", "Al", "O", "O", "Al", "O", "O", "O", "O", "Ru", "O", "Ru", "Ru", "Ru", "O", "O", "O", "O", "O", "O", "Ru", "Ru", "Ru", "Ru", "O", "O", "O", "O", "O", "O", "O", "O", "Ru", "Ru", "Ru", "Ru", "O", "O", "O", "O"], "cartesian_positions_angstrom": [[-1.862, 9.18, -14.186], [-3.967, 7.402, -14.191], [-1.705, 3.311, -14.231], [0.44, 5.065, -14.235], [-1.432, 5.084, -13.542], [2.108, 4.397, -13.539], [1.024, 0.999, -13.454], [-0.187, 8.554, -13.461], [-1.053, 6.887, -12.62], [3.864, 3.81, -12.621], [1.391, 2.705, -12.589], [1.47, 8.032, -12.586], [-1.213, 4.32, -11.659], [1.56, 4.963, -11.655], [-3.398, 8.439, -11.291], [-0.681, 9.18, -11.296], [-1.765, 7.789, -11.258], [4.29, 2.747, -11.257], [1.495, 3.259, -10.924], [-2.72, 5.115, -10.922], [3.103, 5.503, -10.657], [0.026, 5.385, -10.657], [3.14, 3.589, -10.012], [-1.611, 6.373, -10.012], [0.04, 3.482, -9.818], [1.464, 6.468, -9.818], [3.121, 3.654, -8.116], [-1.565, 6.324, -8.116], [-0.012, 3.61, -7.968], [1.547, 6.357, -7.968], [0.03, 9.062, -7.621], [1.572, 0.943, -7.622], [4.694, 2.738, -7.324], [-1.573, 8.144, -7.324], [-0.036, 5.449, -7.292], [3.127, 5.416, -7.292], [-3.103, 5.468, -7.26], [1.611, 2.751, -7.261], [1.608, 8.154, -5.362], [-1.575, 8.134, -5.352], [3.14, 5.447, -5.412], [-0.004, 5.444, -5.412], [-0.034, 0.018, -5.352], [1.574, 2.764, -5.362], [-0.004, 9.079, -4.864], [-3.149, 9.078, -4.864], [1.57, 6.351, -4.823], [-1.567, 6.352, -4.805], [3.145, 3.639, -4.805], [-0.006, 3.633, -4.823], [0.0, 9.08, -2.846], [-3.145, 9.08, -2.846], [1.573, 6.356, -2.846], [-1.573, 6.356, -2.846], [3.145, 3.632, -2.846], [0.0, 3.632, -2.846], [1.573, 8.172, -2.178], [-1.573, 8.172, -2.178], [3.145, 5.448, -2.178], [0.0, 5.448, -2.178], [0.0, 0.0, -2.178], [1.573, 2.724, -2.178], [1.573, 8.172, -0.286], [-1.573, 8.172, -0.286], [3.145, 5.448, -0.286], [0.0, 5.448, -0.286], [0.0, 0.0, -0.286], [1.573, 2.724, -0.286], [0.0, 9.08, 0.286], [-3.145, 9.08, 0.286], [1.573, 6.356, 0.286], [-1.573, 6.356, 0.286], [3.145, 3.632, 0.286], [0.0, 3.632, 0.286], [0.0, 9.08, 2.252], [-3.145, 9.08, 2.252], [1.573, 6.356, 2.252], [-1.573, 6.356, 2.252], [3.145, 3.632, 2.252], [0.0, 3.632, 2.252], [1.573, 8.172, 2.919], [-1.573, 8.172, 2.919], [3.145, 5.448, 2.919], [0.0, 5.448, 2.919], [0.0, 0.0, 2.919], [1.573, 2.724, 2.919], [1.572, 8.172, 4.832], [-1.566, 8.166, 4.824], [3.149, 5.451, 4.839], [0.007, 5.446, 4.84], [0.003, -0.004, 4.821], [1.572, 2.716, 4.834], [-0.004, 9.085, 5.382], [-3.137, 9.06, 5.374], [1.576, 6.364, 5.382], [-1.574, 6.357, 5.37], [3.15, 3.622, 5.354], [0.008, 3.63, 5.382], [1.606, 0.867, 7.351], [0.008, 9.106, 7.366], [3.139, 3.625, 7.324], [-1.564, 6.34, 7.349], [0.003, 3.627, 7.384], [1.577, 6.372, 7.383], [-0.006, 5.474, 7.988], [-4.717, 8.209, 8.03], [-1.519, 8.144, 8.038], [1.597, 2.662, 7.955], [3.147, 5.403, 7.965], [1.554, 8.222, 8.016], [0.129, 0.141, 9.918], [-1.383, 8.218, 9.934], [1.59, 2.653, 9.856], [1.434, 4.424, 9.949], [-1.648, 4.444, 9.88], [-3.092, 5.482, 9.96], [-2.947, 8.996, 10.257], [0.107, 9.241, 10.319], [2.926, 5.42, 9.916], [3.21, 2.906, 10.689], [-1.908, 6.722, 10.78], [-0.105, 5.29, 9.954], [-0.094, 2.296, 10.465], [0.605, 6.833, 10.607], [2.638, 5.579, 11.81], [-0.277, 4.804, 11.928], [-0.321, 2.845, 12.489], [1.557, 2.33, 13.034], [0.958, 6.199, 12.546], [3.337, 2.124, 12.517], [-1.61, 6.385, 12.842], [-3.166, 5.208, 13.014], [-0.603, 0.988, 13.133], [-0.583, 9.365, 14.008], [1.684, 5.376, 14.126], [-2.622, 7.706, 13.876], [-0.488, 3.728, 14.192], [-0.131, 5.554, 14.77], [-2.441, 9.556, 14.676], [-3.562, 6.137, 14.741], [-1.241, 2.034, 14.762], [-1.937, 5.516, 15.567], [0.465, 1.376, 15.494], [0.194, 7.31, 15.521], [2.541, 3.182, 15.493], [-2.113, 8.696, 16.449], [0.22, 4.632, 16.582], [0.519, 9.592, 16.491], [2.882, 5.475, 16.52], [-1.629, 4.575, 17.287], [-3.987, 8.673, 17.237], [-0.449, 7.987, 17.254], [1.908, 3.891, 17.25], [1.236, 7.262, 18.042], [3.587, 3.186, 17.964], [-1.41, 6.391, 17.983], [0.952, 2.313, 18.025]]}}, {"contact_face": "(101)", "contact_strains_percent": [-0.1, -6.4], "area_angstrom2": 68.5, "formula": "Al40Ga32N62O60Ru24", "electron_barrier_eV": 3.23, "hole_barrier_eV": 0.96, "interface_energy_J_per_m2": -2.34, "rough_electron_barrier_at_the_opposite_face_eV": 2.09, "k_mesh": [6, 2, 1], "largest_force_eV_per_angstrom": 0.198, "relaxation_settled": true, "thickest_mixed_layer_angstrom": 0.7, "contact_atoms": 84, "contact_atoms_over_3.6_angstrom_from_the_semiconductors": 46, "structure_from_the_learned_potential": {"lattice_angstrom": [[4.718, 2.724, 0.0], [-6.291, 10.896, 0.0], [1.574, 2.263, 33.909]], "species": ["O", "O", "O", "O", "O", "O", "Ru", "Ru", "Ru", "Ru", "Ru", "Ru", "O", "O", "O", "O", "O", "O", "O", "O", "O", "O", "Al", "Al", "Al", "Al", "Al", "Al", "O", "Al", "Al", "N", "N", "N", "N", "N", "N", "Ga", "Ga", "Ga", "Ga", "Ga", "Ga", "Ga", "Ga", "N", "N", "N", "N", "N", "N", "N", "N", "Al", "Al", "Al", "Al", "Al", "Al", "Al", "Al", "N", "N", "N", "N", "N", "N", "N", "N", "Ga", "Ga", "Ga", "Ga", "Ga", "Ga", "Ga", "Ga", "N", "N", "N", "N", "N", "N", "N", "N", "Al", "Al", "Al", "Al", "Al", "Al", "Al", "Al", "N", "N", "N", "N", "N", "N", "N", "N", "Ga", "Ga", "Ga", "Ga", "Ga", "Ga", "Ga", "Ga", "N", "N", "N", "N", "N", "N", "N", "N", "Al", "Al", "Al", "Al", "Al", "Al", "Al", "Al", "N", "N", "N", "N", "N", "N", "N", "N", "Ga", "Ga", "Ga", "Ga", "Ga", "Ga", "Ga", "Ga", "N", "N", "N", "N", "N", "N", "N", "N", "O", "Al", "Al", "Al", "O", "Al", "Al", "Al", "O", "O", "O", "Al", "Al", "O", "O", "O", "O", "O", "O", "O", "O", "O", "Ru", "Ru", "Ru", "Ru", "Ru", "Ru", "O", "O", "O", "O", "O", "O", "O", "O", "O", "O", "O", "Ru", "Ru", "Ru", "Ru", "Ru", "Ru", "O", "O", "O", "O", "O", "O", "O", "O", "O", "O", "O", "O", "Ru", "Ru", "Ru", "Ru", "Ru", "Ru", "O", "O", "O", "O", "O", "O"], "cartesian_positions_angstrom": [[-0.494, 5.912, -14.216], [2.013, 7.018, -14.224], [1.596, 2.243, -14.263], [4.11, 3.324, -14.217], [-2.59, 9.52, -14.174], [-0.084, 10.636, -14.16], [0.348, 7.47, -13.403], [-0.911, 4.223, -13.416], [-5.162, 11.532, -13.355], [-3.02, 7.818, -13.381], [-1.758, 11.053, -13.33], [2.405, 3.812, -13.47], [0.828, 4.238, -12.514], [-1.55, 2.613, -12.529], [-3.421, 11.45, -12.345], [-1.292, 7.728, -12.376], [-3.525, 6.217, -12.345], [-5.707, 9.959, -12.254], [0.502, 1.558, -11.733], [-1.438, 10.127, -11.555], [-1.427, 4.854, -11.59], [3.072, 3.464, -10.12], [-6.15, 10.894, -10.664], [-1.562, 3.08, -10.791], [-3.019, 10.926, -10.626], [-1.428, 8.333, -10.649], [-2.985, 5.594, -10.65], [1.434, 2.514, -10.469], [-3.234, 9.043, -10.1], [-0.192, 10.862, -10.415], [-0.106, 5.425, -10.448], [1.502, 6.38, -10.07], [0.019, 3.581, -9.843], [-4.599, 11.657, -9.786], [0.109, 9.103, -9.842], [-1.606, 11.906, -9.776], [-1.556, 6.57, -9.841], [1.552, 6.367, -8.055], [-4.694, 11.758, -7.905], [-1.59, 11.838, -7.893], [0.041, 9.062, -7.938], [-0.01, 3.618, -7.93], [-1.579, 6.397, -7.946], [3.134, 3.614, -7.958], [-3.14, 9.077, -7.818], [0.002, 5.456, -7.31], [-1.611, 2.704, -7.348], [1.584, 2.708, -7.298], [0.004, 10.902, -7.278], [-3.12, 5.423, -7.28], [-6.314, 10.928, -7.256], [-3.126, 10.874, -7.23], [-1.561, 8.205, -7.257], [0.004, 10.891, -5.369], [-3.14, 10.894, -5.344], [1.586, 8.159, -5.39], [-1.561, 8.171, -5.36], [3.129, 5.446, -5.415], [0.005, 5.451, -5.408], [-0.01, 0.014, -5.365], [1.572, 2.726, -5.39], [-1.567, 11.809, -4.807], [-4.718, 11.806, -4.808], [0.011, 9.077, -4.809], [-3.142, 9.075, -4.801], [1.573, 6.349, -4.814], [-1.567, 6.354, -4.813], [3.135, 3.638, -4.812], [-0.01, 3.626, -4.836], [-1.573, 11.804, -2.846], [-4.718, 11.804, -2.846], [0.0, 9.08, -2.846], [-3.145, 9.08, -2.846], [1.573, 6.356, -2.846], [-1.573, 6.356, -2.846], [3.145, 3.632, -2.846], [0.0, 3.632, -2.846], [0.0, 10.896, -2.178], [-3.145, 10.896, -2.178], [1.573, 8.172, -2.178], [-1.573, 8.172, -2.178], [3.145, 5.448, -2.178], [0.0, 5.448, -2.178], [0.0, 0.0, -2.178], [1.573, 2.724, -2.178], [0.0, 10.896, -0.286], [-3.145, 10.896, -0.286], [1.573, 8.172, -0.286], [-1.573, 8.172, -0.286], [3.145, 5.448, -0.286], [0.0, 5.448, -0.286], [0.0, 0.0, -0.286], [1.573, 2.724, -0.286], [-1.573, 11.804, 0.286], [-4.718, 11.804, 0.286], [0.0, 9.08, 0.286], [-3.145, 9.08, 0.286], [1.573, 6.356, 0.286], [-1.573, 6.356, 0.286], [3.145, 3.632, 0.286], [0.0, 3.632, 0.286], [-1.573, 11.804, 2.252], [-4.718, 11.804, 2.252], [0.0, 9.08, 2.252], [-3.145, 9.08, 2.252], [1.573, 6.356, 2.252], [-1.573, 6.356, 2.252], [3.145, 3.632, 2.252], [0.0, 3.632, 2.252], [0.0, 10.896, 2.919], [-3.145, 10.896, 2.919], [1.573, 8.172, 2.919], [-1.573, 8.172, 2.919], [3.145, 5.448, 2.919], [0.0, 5.448, 2.919], [0.0, 0.0, 2.919], [1.573, 2.724, 2.919], [0.011, 10.904, 4.838], [-3.126, 10.896, 4.83], [1.566, 8.176, 4.807], [-1.571, 8.176, 4.828], [3.136, 5.45, 4.814], [-0.008, 5.446, 4.831], [0.003, -0.007, 4.816], [1.57, 2.718, 4.803], [-1.559, 11.81, 5.393], [-4.715, 11.805, 5.354], [0.01, 9.073, 5.396], [-3.128, 9.08, 5.399], [1.563, 6.369, 5.388], [-1.59, 6.351, 5.395], [3.135, 3.633, 5.355], [-0.004, 3.62, 5.38], [-4.702, 11.8, 7.308], [3.126, 3.638, 7.305], [0.036, 9.081, 7.375], [-1.614, 6.346, 7.362], [-0.018, 3.577, 7.341], [1.552, 6.387, 7.356], [-3.116, 9.09, 7.397], [-1.55, 11.829, 7.4], [-0.029, 5.427, 7.925], [-0.01, 0.077, 7.961], [3.086, 5.434, 7.989], [-3.148, 10.929, 7.968], [-1.506, 8.143, 8.025], [-4.682, 8.15, 7.997], [1.595, 2.699, 8.007], [-3.157, 5.451, 8.166], [-1.524, 11.918, 9.882], [-0.053, 5.311, 9.76], [-0.006, 0.14, 9.87], [-1.532, 8.245, 9.905], [-3.084, 9.147, 9.971], [1.531, 2.652, 9.9], [-2.994, 10.915, 9.926], [-4.679, 8.354, 9.944], [-0.095, 2.022, 10.185], [-1.509, 4.392, 10.2], [1.43, 4.482, 10.187], [-3.07, 5.353, 10.157], [3.021, 5.36, 9.918], [0.241, 6.914, 10.467], [-4.618, 11.392, 10.485], [-2.342, 6.894, 10.689], [-0.398, 9.454, 10.634], [3.121, 2.712, 10.734], [-4.913, 9.066, 11.859], [-2.677, 10.626, 11.875], [2.981, 5.116, 12.248], [-2.831, 5.051, 12.24], [-2.118, 6.858, 12.753], [-4.443, 10.78, 12.568], [0.281, 6.739, 12.671], [3.01, 3.278, 12.736], [-0.992, 10.289, 12.666], [-1.294, 3.926, 13.247], [0.09, 0.381, 13.369], [0.312, 4.99, 13.395], [-1.53, 8.635, 13.499], [2.593, 1.526, 13.434], [-3.95, 7.41, 13.571], [-1.909, 6.475, 14.635], [-3.966, 10.133, 14.361], [-0.024, 2.904, 14.419], [0.602, 7.368, 14.484], [-1.385, 11.141, 14.365], [2.717, 3.86, 14.534], [-1.007, 8.019, 15.36], [-3.067, 11.656, 15.208], [1.038, 4.32, 15.284], [-4.344, 8.445, 15.244], [-0.195, 1.181, 15.267], [-2.319, 4.72, 15.276], [-0.067, 9.532, 16.152], [-2.141, 13.126, 16.106], [1.978, 5.812, 16.129], [-2.64, 8.527, 16.168], [1.582, 1.22, 16.084], [-0.58, 4.803, 16.174], [-0.434, 7.352, 17.102], [-2.514, 10.978, 17.019], [1.662, 3.661, 17.04], [-2.612, 5.633, 17.114], [-4.687, 9.304, 17.024], [-0.472, 1.958, 17.045], [0.481, 8.866, 17.95], [-1.61, 12.469, 17.912], [2.58, 5.156, 17.874], [-2.954, 9.355, 17.936], [1.286, 1.996, 17.914], [-0.843, 5.677, 17.933], [-3.377, 7.682, 18.793], [-5.427, 11.257, 18.802], [-1.256, 3.98, 18.72], [-1.184, 9.334, 18.777], [3.044, 2.018, 18.809], [0.949, 5.672, 18.735]]}, "structure_relaxed_in_r2scan": {"lattice_angstrom": [[4.718, 2.724, 0.0], [-6.291, 10.896, 0.0], [1.637, 2.31, 33.939]], "species": ["O", "O", "O", "O", "O", "O", "Ru", "Ru", "Ru", "Ru", "Ru", "Ru", "O", "O", "O", "O", "O", "O", "O", "O", "O", "O", "Al", "Al", "Al", "Al", "Al", "Al", "O", "Al", "Al", "N", "N", "N", "N", "N", "N", "Ga", "Ga", "Ga", "Ga", "Ga", "Ga", "Ga", "Ga", "N", "N", "N", "N", "N", "N", "N", "N", "Al", "Al", "Al", "Al", "Al", "Al", "Al", "Al", "N", "N", "N", "N", "N", "N", "N", "N", "Ga", "Ga", "Ga", "Ga", "Ga", "Ga", "Ga", "Ga", "N", "N", "N", "N", "N", "N", "N", "N", "Al", "Al", "Al", "Al", "Al", "Al", "Al", "Al", "N", "N", "N", "N", "N", "N", "N", "N", "Ga", "Ga", "Ga", "Ga", "Ga", "Ga", "Ga", "Ga", "N", "N", "N", "N", "N", "N", "N", "N", "Al", "Al", "Al", "Al", "Al", "Al", "Al", "Al", "N", "N", "N", "N", "N", "N", "N", "N", "Ga", "Ga", "Ga", "Ga", "Ga", "Ga", "Ga", "Ga", "N", "N", "N", "N", "N", "N", "N", "N", "O", "Al", "Al", "Al", "O", "Al", "Al", "Al", "O", "O", "O", "Al", "Al", "O", "O", "O", "O", "O", "O", "O", "O", "O", "Ru", "Ru", "Ru", "Ru", "Ru", "Ru", "O", "O", "O", "O", "O", "O", "O", "O", "O", "O", "O", "Ru", "Ru", "Ru", "Ru", "Ru", "Ru", "O", "O", "O", "O", "O", "O", "O", "O", "O", "O", "O", "O", "Ru", "Ru", "Ru", "Ru", "Ru", "Ru", "O", "O", "O", "O", "O", "O"], "cartesian_positions_angstrom": [[-0.534, 5.911, -14.22], [1.972, 7.01, -14.243], [1.573, 2.242, -14.249], [4.083, 3.356, -14.233], [-2.625, 9.524, -14.196], [-0.127, 10.657, -14.162], [0.334, 7.456, -13.396], [-0.948, 4.236, -13.421], [-5.201, 11.525, -13.356], [-3.06, 7.849, -13.364], [-1.804, 11.055, -13.332], [2.375, 3.821, -13.46], [0.796, 4.264, -12.515], [-1.58, 2.627, -12.542], [-3.463, 11.405, -12.346], [-1.328, 7.739, -12.404], [-3.548, 6.21, -12.368], [-5.796, 9.983, -12.278], [0.483, 1.574, -11.715], [-1.432, 10.142, -11.548], [-1.431, 4.877, -11.59], [3.062, 3.435, -10.102], [-6.162, 10.896, -10.655], [-1.553, 3.11, -10.808], [-3.027, 10.928, -10.618], [-1.422, 8.345, -10.67], [-2.981, 5.612, -10.658], [1.422, 2.498, -10.456], [-3.245, 9.039, -10.132], [-0.195, 10.861, -10.408], [-0.089, 5.424, -10.466], [1.508, 6.389, -10.075], [0.017, 3.587, -9.84], [-4.606, 11.643, -9.774], [0.115, 9.105, -9.84], [-1.607, 11.904, -9.771], [-1.544, 6.586, -9.851], [1.551, 6.369, -8.058], [-4.7, 11.756, -7.899], [-1.591, 11.842, -7.891], [0.043, 9.061, -7.941], [-0.015, 3.619, -7.929], [-1.577, 6.402, -7.958], [3.128, 3.608, -7.967], [-3.14, 9.079, -7.798], [0.001, 5.459, -7.31], [-1.614, 2.7, -7.347], [1.579, 2.707, -7.294], [0.004, 10.901, -7.274], [-3.116, 5.426, -7.281], [-6.319, 10.929, -7.247], [-3.125, 10.877, -7.221], [-1.559, 8.206, -7.254], [0.001, 10.891, -5.366], [-3.141, 10.895, -5.338], [1.586, 8.159, -5.392], [-1.56, 8.172, -5.359], [3.126, 5.444, -5.416], [0.004, 5.452, -5.41], [-0.013, 0.016, -5.362], [1.57, 2.727, -5.389], [-1.567, 11.811, -4.805], [-4.719, 11.808, -4.807], [0.012, 9.078, -4.81], [-3.143, 9.075, -4.802], [1.571, 6.35, -4.815], [-1.567, 6.355, -4.814], [3.133, 3.639, -4.81], [-0.013, 3.628, -4.838], [-1.573, 11.804, -2.846], [-4.718, 11.804, -2.846], [0.0, 9.08, -2.846], [-3.145, 9.08, -2.846], [1.573, 6.356, -2.846], [-1.573, 6.356, -2.846], [3.145, 3.632, -2.846], [0.0, 3.632, -2.846], [0.0, 10.896, -2.178], [-3.145, 10.896, -2.178], [1.573, 8.172, -2.178], [-1.573, 8.172, -2.178], [3.145, 5.448, -2.178], [0.0, 5.448, -2.178], [0.0, 0.0, -2.178], [1.573, 2.724, -2.178], [0.0, 10.896, -0.286], [-3.145, 10.896, -0.286], [1.573, 8.172, -0.286], [-1.573, 8.172, -0.286], [3.145, 5.448, -0.286], [0.0, 5.448, -0.286], [0.0, 0.0, -0.286], [1.573, 2.724, -0.286], [-1.573, 11.804, 0.286], [-4.718, 11.804, 0.286], [0.0, 9.08, 0.286], [-3.145, 9.08, 0.286], [1.573, 6.356, 0.286], [-1.573, 6.356, 0.286], [3.145, 3.632, 0.286], [0.0, 3.632, 0.286], [-1.573, 11.804, 2.252], [-4.718, 11.804, 2.252], [0.0, 9.08, 2.252], [-3.145, 9.08, 2.252], [1.573, 6.356, 2.252], [-1.573, 6.356, 2.252], [3.145, 3.632, 2.252], [0.0, 3.632, 2.252], [0.0, 10.896, 2.919], [-3.145, 10.896, 2.919], [1.573, 8.172, 2.919], [-1.573, 8.172, 2.919], [3.145, 5.448, 2.919], [0.0, 5.448, 2.919], [0.0, 0.0, 2.919], [1.573, 2.724, 2.919], [0.01, 10.9, 4.834], [-3.128, 10.899, 4.819], [1.566, 8.172, 4.806], [-1.571, 8.17, 4.82], [3.138, 5.45, 4.814], [-0.01, 5.446, 4.829], [0.007, -0.0, 4.811], [1.573, 2.719, 4.803], [-1.561, 11.815, 5.384], [-4.709, 11.807, 5.365], [0.007, 9.067, 5.39], [-3.126, 9.084, 5.391], [1.563, 6.367, 5.392], [-1.593, 6.351, 5.404], [3.14, 3.632, 5.358], [-0.0, 3.621, 5.386], [-4.686, 11.806, 7.322], [3.137, 3.637, 7.306], [0.027, 9.054, 7.358], [-1.624, 6.342, 7.375], [-0.009, 3.583, 7.345], [1.544, 6.38, 7.357], [-3.099, 9.099, 7.373], [-1.555, 11.844, 7.37], [-0.034, 5.427, 7.948], [0.006, 0.077, 7.976], [3.093, 5.435, 7.979], [-3.124, 10.927, 8.002], [-1.524, 8.148, 8.043], [-4.683, 8.149, 7.929], [1.604, 2.708, 8.019], [-3.17, 5.44, 8.172], [-1.467, 11.938, 9.94], [-0.081, 5.33, 9.784], [0.03, 0.16, 9.884], [-1.545, 8.221, 9.938], [-3.133, 9.141, 10.023], [1.538, 2.671, 9.91], [-2.96, 10.916, 9.957], [-4.671, 8.311, 9.798], [-0.096, 2.063, 10.213], [-1.534, 4.39, 10.222], [1.427, 4.53, 10.21], [-3.115, 5.318, 10.163], [3.025, 5.368, 9.875], [0.103, 6.974, 10.46], [-4.581, 11.474, 10.5], [-2.426, 6.878, 10.692], [-0.467, 9.524, 10.629], [3.143, 2.776, 10.728], [-5.046, 9.26, 12.065], [-2.677, 10.64, 11.886], [2.899, 5.179, 12.361], [-2.952, 5.068, 12.187], [-2.299, 6.824, 12.726], [-4.417, 10.886, 12.601], [0.154, 6.911, 12.802], [3.026, 3.317, 12.721], [-0.955, 10.363, 12.639], [-1.187, 3.956, 13.242], [0.101, 0.465, 13.415], [0.361, 5.117, 13.435], [-1.26, 8.578, 13.332], [2.609, 1.586, 13.499], [-3.885, 7.55, 13.567], [-1.893, 6.516, 14.635], [-3.947, 10.207, 14.411], [0.049, 2.965, 14.436], [0.64, 7.452, 14.581], [-1.365, 11.148, 14.401], [2.763, 3.909, 14.537], [-0.982, 8.062, 15.389], [-3.032, 11.712, 15.261], [1.092, 4.403, 15.293], [-4.318, 8.506, 15.279], [-0.16, 1.239, 15.275], [-2.264, 4.772, 15.303], [-0.049, 9.598, 16.177], [-2.114, 13.195, 16.144], [2.034, 5.864, 16.162], [-2.612, 8.581, 16.189], [1.624, 1.271, 16.116], [-0.537, 4.877, 16.188], [-0.44, 7.412, 17.137], [-2.485, 11.028, 17.052], [1.699, 3.71, 17.056], [-2.604, 5.682, 17.137], [-4.666, 9.366, 17.057], [-0.452, 2.024, 17.061], [0.5, 8.922, 17.978], [-1.589, 12.532, 17.946], [2.607, 5.204, 17.914], [-2.925, 9.411, 17.965], [1.31, 2.051, 17.932], [-0.818, 5.726, 17.951], [-3.352, 7.731, 18.834], [-5.429, 11.33, 18.837], [-1.232, 4.025, 18.75], [-1.167, 9.386, 18.827], [3.063, 2.059, 18.841], [0.971, 5.712, 18.764]]}}, {"contact_face": "(101)", "contact_strains_percent": [5.3, -0.1], "area_angstrom2": 51.4, "formula": "Al29Ga24N47O40Ru16", "electron_barrier_eV": 4.1, "hole_barrier_eV": 0.08, "interface_energy_J_per_m2": -1.75, "rough_electron_barrier_at_the_opposite_face_eV": 0.88, "k_mesh": [6, 4, 1], "largest_force_eV_per_angstrom": 0.066, "relaxation_settled": true, "thickest_mixed_layer_angstrom": 1.1, "contact_atoms": 56, "contact_atoms_over_3.6_angstrom_from_the_semiconductors": 22, "structure_from_the_learned_potential": {"lattice_angstrom": [[4.718, 2.724, 0.0], [-4.718, 8.172, 0.0], [-1.711, -1.932, 33.294]], "species": ["O", "O", "O", "O", "Ru", "Ru", "Ru", "Ru", "O", "O", "O", "Al", "O", "O", "O", "O", "O", "Al", "Al", "Al", "Al", "Al", "N", "Al", "N", "N", "N", "N", "Ga", "Ga", "Ga", "Ga", "Ga", "Ga", "N", "N", "N", "N", "N", "N", "Al", "Al", "Al", "Al", "Al", "Al", "N", "N", "N", "N", "N", "N", "Ga", "Ga", "Ga", "Ga", "Ga", "Ga", "N", "N", "N", "N", "N", "N", "Al", "Al", "Al", "Al", "Al", "Al", "N", "N", "N", "N", "N", "N", "Ga", "Ga", "Ga", "Ga", "Ga", "Ga", "N", "N", "N", "N", "N", "N", "Al", "Al", "Al", "Al", "Al", "Al", "N", "N", "N", "N", "N", "N", "Ga", "Ga", "Ga", "Ga", "Ga", "Ga", "N", "N", "N", "N", "N", "N", "Al", "Al", "Al", "Al", "O", "O", "O", "O", "O", "O", "O", "O", "Ru", "Ru", "Ru", "Ru", "O", "O", "O", "O", "O", "O", "O", "O", "Ru", "Ru", "Ru", "Ru", "O", "O", "O", "O", "O", "O", "O", "O", "Ru", "Ru", "Ru", "Ru", "O", "O", "O", "O"], "cartesian_positions_angstrom": [[2.024, 5.994, -14.315], [-0.046, 4.23, -14.349], [-2.39, 8.247, -14.296], [-0.455, 10.157, -14.172], [-1.773, 4.864, -13.704], [0.729, 0.861, -13.553], [1.735, 4.324, -13.505], [-0.569, 8.016, -13.596], [-0.834, 6.297, -12.802], [1.256, 8.135, -12.711], [3.641, 4.152, -12.624], [3.473, 2.301, -12.579], [1.647, 2.522, -12.422], [-1.367, 8.816, -11.968], [-1.345, 4.067, -11.983], [-4.132, 7.856, -11.822], [1.395, 5.121, -11.537], [-3.296, 6.253, -11.144], [3.197, 5.239, -11.095], [-0.346, 5.176, -11.047], [1.509, 2.79, -10.515], [-1.474, 8.328, -10.306], [-1.593, 6.432, -10.148], [0.106, 0.094, -10.134], [3.145, 3.61, -9.974], [-0.126, 3.513, -9.958], [0.121, 9.121, -9.765], [1.652, 1.027, -9.748], [-1.588, 6.34, -8.141], [-0.025, 3.596, -8.067], [3.111, 3.644, -7.996], [0.049, 9.068, -7.873], [1.612, 0.965, -7.836], [1.562, 6.341, -7.525], [-0.051, 5.428, -7.351], [4.706, 2.748, -7.287], [-1.545, 8.122, -7.299], [-1.557, 2.707, -7.269], [-3.083, 5.458, -7.263], [1.555, 2.787, -7.251], [1.588, 8.203, -5.348], [-1.564, 8.159, -5.397], [3.175, 5.422, -5.355], [-0.045, 5.424, -5.391], [-0.003, 0.009, -5.388], [1.574, 2.742, -5.374], [0.003, 9.082, -4.826], [-3.138, 9.081, -4.831], [1.561, 6.346, -4.881], [-1.568, 6.356, -4.801], [3.15, 3.629, -4.8], [-0.006, 3.634, -4.806], [0.0, 9.08, -2.846], [-3.145, 9.08, -2.846], [1.573, 6.356, -2.846], [-1.573, 6.356, -2.846], [3.145, 3.632, -2.846], [0.0, 3.632, -2.846], [1.573, 8.172, -2.178], [-1.573, 8.172, -2.178], [3.145, 5.448, -2.178], [0.0, 5.448, -2.178], [0.0, 0.0, -2.178], [1.573, 2.724, -2.178], [1.573, 8.172, -0.286], [-1.573, 8.172, -0.286], [3.145, 5.448, -0.286], [0.0, 5.448, -0.286], [0.0, 0.0, -0.286], [1.573, 2.724, -0.286], [0.0, 9.08, 0.286], [-3.145, 9.08, 0.286], [1.573, 6.356, 0.286], [-1.573, 6.356, 0.286], [3.145, 3.632, 0.286], [0.0, 3.632, 0.286], [0.0, 9.08, 2.252], [-3.145, 9.08, 2.252], [1.573, 6.356, 2.252], [-1.573, 6.356, 2.252], [3.145, 3.632, 2.252], [0.0, 3.632, 2.252], [1.573, 8.172, 2.919], [-1.573, 8.172, 2.919], [3.145, 5.448, 2.919], [0.0, 5.448, 2.919], [0.0, 0.0, 2.919], [1.573, 2.724, 2.919], [1.574, 8.169, 4.824], [-1.574, 8.168, 4.84], [3.142, 5.448, 4.84], [-0.002, 5.45, 4.824], [0.006, 0.003, 4.818], [1.578, 2.727, 4.818], [0.009, 9.087, 5.363], [-3.154, 9.093, 5.377], [1.558, 6.361, 5.387], [-1.575, 6.34, 5.388], [3.153, 3.618, 5.378], [0.012, 3.636, 5.364], [-0.042, 9.063, 7.332], [-0.036, 3.605, 7.333], [-3.097, 9.082, 7.358], [3.171, 3.674, 7.359], [1.591, 6.327, 7.382], [-1.589, 6.387, 7.384], [-1.571, 8.175, 7.949], [-1.57, 2.725, 7.949], [-0.016, 5.411, 8.02], [1.532, 8.178, 8.019], [1.582, 2.763, 8.009], [-4.68, 8.162, 8.008], [-0.069, 5.348, 9.855], [1.451, 8.162, 9.853], [-4.611, 8.163, 9.843], [1.618, 2.823, 9.843], [-1.652, 5.606, 10.489], [0.88, 6.665, 10.492], [0.736, 1.466, 10.491], [3.209, 2.632, 10.494], [0.715, 4.052, 10.846], [0.721, 9.491, 10.844], [3.122, 5.27, 11.641], [-1.734, 8.243, 11.653], [1.486, 5.828, 12.224], [-2.074, 6.545, 12.222], [0.13, 2.331, 12.204], [-1.062, 9.845, 12.207], [1.996, 2.366, 12.964], [-0.094, 0.543, 12.961], [-2.439, 4.721, 12.998], [-0.28, 6.423, 13.007], [-0.365, 9.167, 13.946], [1.988, 5.111, 14.008], [-2.447, 7.33, 14.013], [-0.104, 3.274, 13.939], [-4.139, 8.041, 14.716], [-1.781, 3.979, 14.731], [1.75, 3.286, 14.716], [-0.601, 7.365, 14.741], [1.521, 1.475, 15.48], [-0.803, 5.537, 15.483], [3.612, 3.295, 15.458], [1.248, 7.434, 15.46], [-3.544, 7.407, 16.496], [-1.127, 3.271, 16.453], [-0.912, 8.269, 16.492], [1.515, 4.136, 16.482], [-2.603, 8.994, 17.242], [-0.172, 4.85, 17.208], [3.349, 4.17, 17.221], [0.951, 8.301, 17.193], [3.152, 2.382, 18.017], [0.717, 6.5, 17.904], [0.439, 1.499, 18.052], [-1.871, 5.493, 17.93]]}, "structure_relaxed_in_r2scan": {"lattice_angstrom": [[4.718, 2.724, 0.0], [-4.718, 8.172, 0.0], [-1.633, -1.88, 33.283]], "species": ["O", "O", "O", "O", "Ru", "Ru", "Ru", "Ru", "O", "O", "O", "Al", "O", "O", "O", "O", "O", "Al", "Al", "Al", "Al", "Al", "N", "Al", "N", "N", "N", "N", "Ga", "Ga", "Ga", "Ga", "Ga", "Ga", "N", "N", "N", "N", "N", "N", "Al", "Al", "Al", "Al", "Al", "Al", "N", "N", "N", "N", "N", "N", "Ga", "Ga", "Ga", "Ga", "Ga", "Ga", "N", "N", "N", "N", "N", "N", "Al", "Al", "Al", "Al", "Al", "Al", "N", "N", "N", "N", "N", "N", "Ga", "Ga", "Ga", "Ga", "Ga", "Ga", "N", "N", "N", "N", "N", "N", "Al", "Al", "Al", "Al", "Al", "Al", "N", "N", "N", "N", "N", "N", "Ga", "Ga", "Ga", "Ga", "Ga", "Ga", "N", "N", "N", "N", "N", "N", "Al", "Al", "Al", "Al", "O", "O", "O", "O", "O", "O", "O", "O", "Ru", "Ru", "Ru", "Ru", "O", "O", "O", "O", "O", "O", "O", "O", "Ru", "Ru", "Ru", "Ru", "O", "O", "O", "O", "O", "O", "O", "O", "Ru", "Ru", "Ru", "Ru", "O", "O", "O", "O"], "cartesian_positions_angstrom": [[1.997, 6.034, -14.362], [-0.069, 4.241, -14.326], [-2.41, 8.217, -14.303], [-0.48, 10.146, -14.184], [-1.764, 4.858, -13.677], [0.736, 0.856, -13.582], [1.726, 4.357, -13.535], [-0.587, 8.0, -13.611], [-0.802, 6.305, -12.794], [1.262, 8.14, -12.725], [3.647, 4.16, -12.633], [3.46, 2.313, -12.597], [1.641, 2.54, -12.435], [-1.38, 8.836, -11.979], [-1.342, 4.062, -11.953], [-4.137, 7.847, -11.824], [1.404, 5.118, -11.493], [-3.297, 6.268, -11.174], [3.206, 5.232, -11.098], [-0.341, 5.186, -11.053], [1.504, 2.819, -10.543], [-1.476, 8.34, -10.328], [-1.597, 6.445, -10.141], [0.116, 0.094, -10.149], [3.156, 3.6, -9.966], [-0.129, 3.505, -9.941], [0.127, 9.115, -9.77], [1.654, 1.042, -9.756], [-1.587, 6.348, -8.146], [-0.021, 3.594, -8.063], [3.116, 3.637, -8.0], [0.049, 9.066, -7.883], [1.612, 0.969, -7.85], [1.568, 6.34, -7.541], [-0.049, 5.431, -7.354], [4.714, 2.745, -7.283], [-1.545, 8.128, -7.295], [-1.557, 2.702, -7.268], [-3.081, 5.457, -7.266], [1.561, 2.786, -7.245], [1.588, 8.201, -5.354], [-1.565, 8.161, -5.398], [3.172, 5.422, -5.358], [-0.044, 5.427, -5.397], [-0.001, 0.009, -5.388], [1.576, 2.741, -5.373], [0.004, 9.082, -4.826], [-3.137, 9.082, -4.827], [1.562, 6.346, -4.874], [-1.568, 6.357, -4.804], [3.152, 3.628, -4.799], [-0.006, 3.635, -4.81], [0.0, 9.08, -2.846], [-3.145, 9.08, -2.846], [1.573, 6.356, -2.846], [-1.573, 6.356, -2.846], [3.145, 3.632, -2.846], [0.0, 3.632, -2.846], [1.573, 8.172, -2.178], [-1.573, 8.172, -2.178], [3.145, 5.448, -2.178], [0.0, 5.448, -2.178], [0.0, 0.0, -2.178], [1.573, 2.724, -2.178], [1.573, 8.172, -0.286], [-1.573, 8.172, -0.286], [3.145, 5.448, -0.286], [0.0, 5.448, -0.286], [0.0, 0.0, -0.286], [1.573, 2.724, -0.286], [0.0, 9.08, 0.286], [-3.145, 9.08, 0.286], [1.573, 6.356, 0.286], [-1.573, 6.356, 0.286], [3.145, 3.632, 0.286], [0.0, 3.632, 0.286], [0.0, 9.08, 2.252], [-3.145, 9.08, 2.252], [1.573, 6.356, 2.252], [-1.573, 6.356, 2.252], [3.145, 3.632, 2.252], [0.0, 3.632, 2.252], [1.573, 8.172, 2.919], [-1.573, 8.172, 2.919], [3.145, 5.448, 2.919], [0.0, 5.448, 2.919], [0.0, 0.0, 2.919], [1.573, 2.724, 2.919], [1.573, 8.168, 4.824], [-1.575, 8.169, 4.838], [3.142, 5.447, 4.838], [-0.003, 5.45, 4.825], [0.005, 0.004, 4.82], [1.579, 2.726, 4.82], [0.007, 9.087, 5.36], [-3.15, 9.092, 5.38], [1.561, 6.359, 5.385], [-1.576, 6.344, 5.385], [3.154, 3.622, 5.38], [0.01, 3.634, 5.361], [-0.044, 9.064, 7.328], [-0.035, 3.601, 7.328], [-3.092, 9.083, 7.364], [3.176, 3.676, 7.364], [1.594, 6.324, 7.379], [-1.589, 6.39, 7.378], [-1.568, 8.175, 7.964], [-1.567, 2.726, 7.965], [-0.016, 5.411, 8.005], [1.534, 8.177, 8.005], [1.586, 2.766, 8.009], [-4.675, 8.162, 8.009], [-0.076, 5.339, 9.832], [1.441, 8.162, 9.833], [-4.597, 8.16, 9.84], [1.625, 2.834, 9.841], [-1.66, 5.611, 10.472], [0.88, 6.655, 10.47], [0.773, 1.457, 10.498], [3.222, 2.663, 10.502], [0.72, 4.063, 10.86], [0.737, 9.489, 10.862], [3.126, 5.3, 11.706], [-1.708, 8.236, 11.708], [1.474, 5.832, 12.189], [-2.076, 6.541, 12.191], [0.13, 2.316, 12.188], [-1.07, 9.854, 12.195], [1.977, 2.37, 12.947], [-0.097, 0.526, 12.953], [-2.453, 4.759, 12.972], [-0.258, 6.408, 12.981], [-0.384, 9.16, 13.949], [1.964, 5.09, 13.994], [-2.472, 7.331, 14.005], [-0.122, 3.269, 13.928], [-4.15, 8.033, 14.715], [-1.796, 3.971, 14.694], [1.742, 3.281, 14.702], [-0.613, 7.362, 14.72], [1.53, 1.478, 15.461], [-0.82, 5.551, 15.427], [3.612, 3.306, 15.442], [1.246, 7.419, 15.437], [-3.565, 7.386, 16.487], [-1.166, 3.255, 16.42], [-0.925, 8.242, 16.49], [1.479, 4.124, 16.46], [-2.599, 8.992, 17.22], [-0.192, 4.846, 17.142], [3.332, 4.185, 17.213], [0.962, 8.272, 17.182], [3.175, 2.405, 17.985], [0.731, 6.463, 17.892], [0.456, 1.542, 18.022], [-1.855, 5.484, 17.89]]}}], "notes_on_the_results": {"notes": ["at hole barriers under 0.60 eV the Fermi level is inside r²SCAN's own valence band, whose holes may hold the barrier up", "a negative interface energy may mean that the two crystals gain by reacting, or may come from where a free chemical potential was put in its range. The barrier is that of the arrangements found, and another search could give a different one", "the search could add or remove atoms at the chemical potentials given, as if from a reservoir, and the interface energy includes what that gained; had the two crystals been their only source, with pure elements left over or the alloy's proportions shifted, the same cells would give −0.19 J/m², or less if those elements reacted in turn"]}, "run_times": ["structure search with the learned potential PET-MAD, 3 runs (156 to 218 atoms): 875 to 1,165 s each on 16 vCPUs (AMD EPYC).", "r²SCAN relaxation in our DFT code, 3 runs (156 to 218 atoms): 249 to 1,132 s each on 16 vCPUs (AMD EPYC).", "r²SCAN single point in our DFT code (157 atoms): 382 s on 16 vCPUs (AMD EPYC).", "r²SCAN single point in our DFT code, 2 runs (156 to 218 atoms): 211 to 259 s each on 16 vCPUs (AMD EPYC)."]}